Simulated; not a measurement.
{"formula": "Na2Sn(BO3)2", "space_group": "R-3", "property": "refractive index and optical absorption", "method": {"name": "r²SCAN by independent particles, moved to HSE06's gap, without excitons, local fields, phonons or spin–orbit coupling", "program": "dft", "known_error": "In our tests on 54 crystals with direct gaps over 1.2 eV, it missed the refractive index measured below the gap by 3% on average, while Abbe numbers were about a quarter too high, and absorption near the edge was often only half the measured."}, "notes": ["The remaining notes are on the crystal's structure and ground state.", "The gap in r²SCAN is typically 20 to 30% too narrow, by our tests."], "values": {"refractive_index_at_long_wavelengths": 1.66, "electronic_permittivity": 2.75, "refractive_index_at_589_nm": 1.68, "refractive_index_at_589_nm_by_polarisation": {"across c": 1.7, "along c": 1.63}, "birefringence_at_long_wavelengths": 0.06, "birefringence_at_589_nm": 0.064, "abbe_number": 58, "onset_of_direct_absorption_at_1_per_μm_eV": 5.97, "onset_above_band_gap_eV": 0.68, "onset_of_direct_absorption_at_10_per_μm_eV": 6.68, "direct_absorption_at_589_nm_per_μm": 0, "efficiency_of_an_ideal_solar_cell_0.5_μm_thick_by_direct_absorption_percent": 0.0}, "structure": {"cell": {"a": 4.972, "c": 16.571}, "sites": [["Na", "6c", 0, 0, 0.1933], ["Sn", "3a", 0, 0, 0], ["B", "6c", 0, 0, 0.4056], ["O", "18f", 0.0313, 0.4239, 0.2581]], "relaxed_in": "r²SCAN", "starting_structure": "a calculated one, made by putting other elements into a structure from the Materials Project or the Crystallography Open Database and relaxing it with the learned potential PET-OMat"}, "ground_state": {"method": "r²SCAN", "program": "dft", "energy_above_hull_meV_per_atom": 0, "magnetic_order": "none"}, "notes_on_the_results": {"notes": ["Every transition is moved up by 1.10 eV, which makes the least direct gap 5.84 eV, as in HSE06. The band gap in HSE06 is 5.29 eV, and without phonons nothing is absorbed between the two.", "The transition across r²SCAN's least direct gap, at Γ, is forbidden or nearly so: its Kane energy 2|p|²/m is under 0.01 eV. The first transition at that point whose mean Kane energy is 1 eV or more lies 0.14 eV higher.", "Some polarisation reaches 1 per μm at 5.96 eV, and at 6.56 eV all of them do, a spread of 0.60 eV. By axis, it is first reached at 5.96 eV across c and 6.56 eV along c.", "Up to 13 eV, the mean ε₂, smoothed by 0.1 eV, has peaks of 1.6 at 7.6 eV and 3.3 at 10.5 eV.", "The onsets share the error of HSE06's gap. In our tests on crystals other than halides to which it gave 4 to 6 eV, HSE06 missed 14 measured band gaps by 0.4 eV on average, nearly always too narrow, and 28 edges of absorption by as much, either way."]}, "run_times": {"this_property": ["HSE06 single point with band energies (11 atoms, 50 k-points, bands at 2 k-points): 9 s on 16 vCPUs (AMD EPYC).", "r²SCAN single point with independent-particle optics (11 atoms, 196 k-points, 66 bands, k·p interpolation between the k-points): 44 s on 4 vCPUs (Intel Xeon).", "r²SCAN single point with independent-particle optics (11 atoms, 196 k-points, 1 k-point for the optics, 20 empty bands): 17 s on 4 vCPUs (Intel Xeon).", "Together these used 6.5 vCPU-minutes."]}}